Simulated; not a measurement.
{"formula": "Tl2ReI4Cl2", "space_group": "C2/m", "property": "effective masses", "method": {"name": "r²SCAN+rVV10 without spin–orbit coupling or phonons, as the bare bands' conductivity masses, averaged over each edge's carriers at 300 K", "program": "The DFT code and BoltzTraP2 26.3.1", "known_error": "We have no test on magnets, whose masses depend strongly on the functional."}, "notes": ["The layers lie in the ab plane.", "A carrier's mass is the harmonic mean over directions.", "The distance to the next band is the least at one k-point, among the states within 0.1 eV of the edge.", "Spin–orbit coupling on its heavy atoms can change the masses markedly.", "The moments are held in their order, which a real crystal may have lost at 300 K. Another order, even of nearly the same energy, can halve or double a heavy mass.", "The remaining notes are on the crystal's structure and ground state.", "Without a U, the gap in r²SCAN+rVV10 of a compound with moments on an open d shell can be several times too narrow.", "With spin–orbit coupling a gap in r²SCAN+rVV10 is usually too narrow, so it needn't be nearer the real one than the gap without.", "The magnetic orders were compared without spin–orbit coupling, which is strong on Re, and can change which is lowest.", "r²SCAN+rVV10 can choose the wrong magnetic order, or give one to a crystal that really has none."], "structure": {"cell": {"a": 12.47, "b": 7.812, "c": 6.295, "beta": 101.03}, "sites": [["Tl", "4i", 0.3497, 0, 0.1736], ["Re", "2a", 0, 0, 0], ["I", "8j", 0.1102, 0.2464, 0.2623], ["Cl", "4i", 0.1394, 0, 0.7977]], "relaxed_in": "r²SCAN+rVV10", "starting_structure": "a calculated one from the Alexandria database"}, "values": {"electron_mass_mₑ": 1.1, "electron_masses_by_direction_mₑ": {"along b": 0.54, "at 20° from [101]": 1.3, "at 17° from [10−1]": 46}, "electron_mass_within_layers_mₑ": 0.91, "electron_density_of_states_mass_mₑ": 2.0, "effective_density_of_conduction_states_at_300_K_per_cm3": 6.9e+19, "distance_to_the_next_conduction_band_of_its_spin_eV": 0.34, "hole_mass_mₑ": 1.5, "hole_masses_by_direction_mₑ": {"at 21° from [101]": 1.4, "along b": 1.5, "at 16° from [10−1]": 1.6}, "hole_mass_within_layers_mₑ": 1.5, "hole_density_of_states_mass_mₑ": 2.3, "effective_density_of_valence_states_at_300_K_per_cm3": 8.7e+19, "distance_to_the_next_valence_band_of_its_spin_eV": 0.07}, "ground_state": {"method": "r²SCAN+rVV10", "program": "dft", "energy_above_hull_meV_per_atom": 28, "magnetic_order": "antiferromagnetic"}, "notes_on_the_results": {"notes": ["The magnetic cell is twice as large as the crystal's primitive cell. That folds the bands, so the next band can be the same one, brought from another wavevector."]}, "run_times": {"this_property": ["r²SCAN+rVV10 single point with band energies, 5 runs (18 atoms, 72 k-points, spin-polarised): from 35 s (bands at 35 k-points) to 2.9 min (bands at 320 k-points) on 16 vCPUs (Intel Xeon), summing to 10 min.", "BoltzTraP2, band interpolation and Boltzmann transport (18 atoms, 14 bands, 496 irreducible k-points): 8 s on 4 vCPUs (AMD EPYC).", "Together these used 2.8 vCPU-hours."]}}